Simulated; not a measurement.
{"subject": "ZnSe with N on 1.56% of the Se sites (3.4×10²⁰ cm⁻³)", "series": ["Dopants on 1.56% of the Se sites of ZnSe (3.4×10²⁰ cm⁻³)", "N on Se in ZnSe"], "host": {"name": "ZnSe", "space_group": "F-43m", "conventional_vectors_ang": {"a": [5.667, 0.0, 0.0], "b": [0.0, 5.667, 0.0], "c": [0.0, 0.0, 5.667]}, "about": "Its lattice was relaxed beforehand in our DFT code, with r²SCAN.", "conduction_edge_at": "Γ", "valence_edge_at": "Γ"}, "cell": {"about": "One neutral dopant in a periodic cell with the undoped lattice, so the dopants form an ordered array, all of them substitutional, with no pairs, clusters or compensating defects. It doesn't show whether so much can be dissolved, or how much of it would be active in a real sample. In particular, one neutral dopant can't form a negative DX centre by taking another's electron.", "formula": "Zn64Se63N", "nearest_dopants_apart_ang": 16.0, "vectors_ang": [[0.0, 11.333, 11.333], [11.333, 0.0, 11.333], [11.333, 11.333, 0.0]]}, "structure": {"method": "r²SCAN in VASP 6.6.1 (our patched build), on a k-mesh of 3×3×3, through Γ, with our own optimiser. PBEsol first relaxed 6 starts with no symmetry in a cell of 64 atoms: the dopant on its site, with its neighbours moved out or in, with a bond broken in either of two ways, and shaken. r²SCAN then relaxed the lowest few there, each with the symmetry that it nearly had, and the best once more with no symmetry and a bond stretched. The lowest, and up to three others that might be lower at this concentration, were then relaxed in this cell. A form with less symmetry is taken only if it's lower by about 0.03 eV. In r²SCAN, a dopant whose valence differs from the replaced atom's began with a moment, and unless one is given lost it, or was lower without it. A hybrid's own relaxation, which wasn't run, might trap a carrier that this leaves free.", "site": "Se site, beside 4 Zn", "point_group": "-43m", "keeps_the_site's_symmetry": true, "dopant's_move_ang": 0.0, "bonds_ang": ["Zn 1.969", "Zn 1.969", "Zn 1.969", "Zn 1.969"], "the_replaced_atom's_bonds_ang": ["Zn 2.454", "Zn 2.454", "Zn 2.454", "Zn 2.454"], "atoms_near_the_dopant_ang": ["N 0.000 0.000 0.000", "Zn 1.137 1.137 -1.137", "Zn -1.137 -1.137 -1.137", "Zn 1.137 -1.137 1.137", "Zn -1.137 1.137 1.137", "Se 2.765 2.765 -0.022", "Se -2.765 -2.765 -0.022", "Se 2.765 -0.022 2.765", "Se 0.022 -2.765 2.765", "Se -2.765 -0.022 -2.765", "Se 0.022 2.765 -2.765", "Se -0.022 2.765 2.765", "Se -2.765 0.022 2.765", "Se -2.765 2.765 0.022", "Se -0.022 -2.765 -2.765", "Se 2.765 0.022 -2.765", "Se 2.765 -2.765 0.022"]}, "lattice_strain": {"method": "r²SCAN in VASP 6.6.1 (our patched build): the doped cell's stress, less the undoped cell's and corrected for the plane waves' cutoff and the forces left on its atoms, over the host's stiffness. This is the strain that would free the cell, to first order, averaged over the dopant's orientations. It includes the free carriers' own effect. The bands below are at the undoped lattice, and the gap's further change is the undoped host's under this strain, in r²SCAN.", "known_error": "Against measured lattices, for 17 dopants in Si, Ge, diamond, GaAs, GaSb and two oxides, the median error in the strain over the dopants' density was 0.25 Å³, or 9%, with every sign right, which passed our check. In those oxides, Nb's in SrTiO₃ was 1% too large, and Sn's in In₂O₃ 37% too small. It has no layered host.", "mean_linear_strain_percent": -0.336, "linear_strain_over_the_dopants'_density_ang3": -9.78, "gap's_further_change_eV": 0.043}, "bands": {"method": "Each method is a self-consistent run in VASP 6.6.1 (our patched build) on the structure above, with a Gaussian smearing of 0.08 eV and no spin–orbit coupling. Our own script unfolds its orbitals by projecting them on the host's Bloch states. A doped cell's band edge is where most of the weight of the host's edge state has gone, so the dopant's own states may lie in the gap beyond it. Where the dopant splits degenerate states, an edge or valley is the mean of those that fold onto one k-point of the cell. Changes are from the same cell with no dopant, and an edge's own shift is against the mean potential at the cores of the host's atoms beyond the dopant's neighbours. A share on an atom is that of the weight within all the atoms' spheres. Carriers count as free where over half of their orbital (or 35%, if that gives a whole number of them) lies on the host's few states nearest the edge, or nearly all on its nearest dozen, and the edge itself holds some. Two filled orbitals that share one such state evenly count as one. The plane waves reach 430 eV, with the PAW files N_GW, Se_GW and Zn_GW. The undoped host's Fermi surface for that many carriers comes from fine k-meshes of its primitive cell, in the same method, at 0 K, and gives the rigid bands' values. The unfolded band's shift and slope at 4 pairs of k-points then give the values with the dopant, and those with the same carriers in a uniform background in its place. Those points lie away from the array's Bragg planes, on HSE06's surface for the nearest of 0.5, 1, 2 or 3 carriers in the cell. An ordered array also slows an orbital just by mixing in the host's states that it folds nearby, as a random alloy wouldn't. So the slope is divided by that which the same mixture of up to 14 of the nearest would have in the rigid bands. The Fermi level and the edges keep the array's repulsion between those states, except among nearly level ones, whose mean is taken. The optical mass is ne²/ε₀ωp², with ωp unscreened, so a measured plasma edge lies lower by about √ε∞. It has no enhancement by phonons. None of these functionals has the carriers' dynamical screening, which narrows a real doped crystal's gap, and only the hybrid has part of their exchange. The absorption edge is the lowest vertical transition that the carriers don't block, whether or not it's allowed, with no excitons or band tails. The band that holds no carriers is taken to shift as its edge does. The array folds host states near the valence edge onto each other, and the dopant's self-consistent potential mixes them. The scattering potential is the root-mean-square matrix element between those that first become nearly level, about 0.13 eV from the edge and 0.48 Å⁻¹ apart, times the cell's volume. Where a second band is nearly level at the same wavevector, the mean includes the element with it too, which may be zero by symmetry. In the Born approximation the rate of scattering between them goes as its square. It isn't a mobility, and says nothing of scattering between other states. It's left out where the dopant mixes them strongly with further levels.", "known_error": "The masses missed our check against measured plasma energies: for 10 pairs of host and dopant, HSE06's median error was 32%, and the meta-GGAs' 19 to 34%. In HSE06, Mo in In₂O₃ got no mass, and counts as a miss. P in Ge was within 1%, Sn in In₂O₃ about 10% too light, C in GaAs 45% too heavy, and Nb in SrTiO₃ 65% too light. Two labs' masses for Al in ZnO themselves differ by a factor of 1.8. The rise of the absorption edge, or of the Fermi level over the valence edge, missed our check: for 10 donors in oxides and GaN, HSE06's was always above the measured one, by a median of 0.24 eV, or 82%, and the meta-GGAs' by 0.23 to 0.29 eV. It had the right order in 39 of the 41 pairs of one lab's samples that differ by over 0.05 eV. The gap's narrowing by carriers missed our check: for Si in β-Ga₂O₃ and Zn in GaAs, HSE06 gave only about 12% of that inferred from measurements, and the meta-GGAs about 5%. In our tests on F in ZnO and Al in Si, a cutoff of 620 eV with finer grids moved the meta-GGAs' change of gap, Fermi level and mass by at most 1%. For Al in 54 atoms of Si, a finer k-mesh moved HSE06's by 3%, 1% and under 1%. The array's shape matters. For 147 dopants in two shapes of cell, scaled to one concentration, r²SCAN's change of gap differed by a median of 0.012 eV (28% of it), and for one in ten by over 0.04 eV, or more than its own size. Between two shapes of cell, for 120 donors and acceptors in r²SCAN, the dopant's effect on the Fermi level differed by a median of 0.006 eV (2% of its depth), and for one in ten by over 0.04 eV (9%). Its effect on the mass differed by under 4% of the mass for nine in ten. ", "r²SCAN, a meta-GGA": {"k_mesh": "3×3×3, through Γ", "spin": "It was run without spin.", "outcome": "Each dopant gives 1 free hole to the host's valence band, or 3.4×10²⁰ cm⁻³.", "undoped_gap_eV": 1.85, "gap_change_eV": -0.074, "conduction_edge": {"shift_eV": -0.06, "weight_kept_percent": 97, "on_the_dopant_percent": 1.5}, "valence_edge": {"shift_eV": 0.015, "weight_kept_percent": 97, "on_the_dopant_percent": 1.9}, "free_holes": {"with_the_dopant": {"fermi_level_below_the_valence_edge_eV": 0.086, "fermi_level_below_the_conduction_edge_eV": 1.862, "optical_mass_in_electron_masses": 0.695, "unscreened_plasma_energy_eV": 0.825}, "undoped_in_a_uniform_background": {"gap_change_eV": 0.009, "fermi_level_below_the_valence_edge_eV": 0.091, "absorption_edge's_rise_eV": 0.178, "optical_mass_in_electron_masses": 0.67, "unscreened_plasma_energy_eV": 0.841}, "undoped_with_rigid_bands": {"fermi_level_below_the_valence_edge_eV": 0.091, "absorption_edge's_rise_eV": 0.168, "optical_mass_in_electron_masses": 0.668, "unscreened_plasma_energy_eV": 0.842, "states_at_the_fermi_level_per_eV_cm3": 5.7e+21}, "rigid_bands'_change_with_spin_orbit_coupling": {"fermi_level's_depth_eV": 0.066, "optical_mass_percent": 16}}, "band_at_the_fermi_surface": {"slope_over_the_undoped_band's": 0.96, "at_each_pair_of_k_points": [0.96, 0.96, 0.96, 0.96], "with_only_the_seven_nearest_put_down_to_the_array": 0.96, "with_the_array's_own_slowing": 0.96, "weight_kept_percent": 96, "on_the_dopant_percent": 2.0, "mostly_in_its_shell": "p", "on_the_replaced_atom_when_undoped_percent": 1.2}, "scattering_potential_for_holes_eV_ang3": 15.0}, "TASK, a meta-GGA made for band gaps": {"k_mesh": "3×3×3, through Γ", "spin": "It was run without spin.", "outcome": "Each dopant gives 1 free hole to the host's valence band, or 3.4×10²⁰ cm⁻³.", "undoped_gap_eV": 2.81, "gap_change_eV": -0.102, "conduction_edge": {"shift_eV": -0.088, "weight_kept_percent": 95, "on_the_dopant_percent": 1.8}, "valence_edge": {"shift_eV": 0.014, "weight_kept_percent": 97, "on_the_dopant_percent": 2.2}, "free_holes": {"with_the_dopant": {"fermi_level_below_the_valence_edge_eV": 0.087, "fermi_level_below_the_conduction_edge_eV": 2.795, "optical_mass_in_electron_masses": 0.699, "unscreened_plasma_energy_eV": 0.823}, "undoped_in_a_uniform_background": {"gap_change_eV": 0.012, "fermi_level_below_the_valence_edge_eV": 0.092, "absorption_edge's_rise_eV": 0.178, "optical_mass_in_electron_masses": 0.671, "unscreened_plasma_energy_eV": 0.84}, "undoped_with_rigid_bands": {"fermi_level_below_the_valence_edge_eV": 0.092, "absorption_edge's_rise_eV": 0.166, "optical_mass_in_electron_masses": 0.669, "unscreened_plasma_energy_eV": 0.841, "states_at_the_fermi_level_per_eV_cm3": 5.7e+21}}, "band_at_the_fermi_surface": {"slope_over_the_undoped_band's": 0.96, "at_each_pair_of_k_points": [0.95, 0.95, 0.96, 0.96], "with_only_the_seven_nearest_put_down_to_the_array": 0.95, "with_the_array's_own_slowing": 0.95, "weight_kept_percent": 96, "on_the_dopant_percent": 2.4, "mostly_in_its_shell": "p", "on_the_replaced_atom_when_undoped_percent": 1.2}, "scattering_potential_for_holes_eV_ang3": 18.0}, "LAK, a meta-GGA made for gaps and bonding": {"k_mesh": "3×3×3, through Γ", "spin": "It was run without spin.", "outcome": "Each dopant gives 1 free hole to the host's valence band, or 3.4×10²⁰ cm⁻³.", "undoped_gap_eV": 2.322, "gap_change_eV": -0.092, "conduction_edge": {"shift_eV": -0.072, "weight_kept_percent": 96, "on_the_dopant_percent": 1.6}, "valence_edge": {"shift_eV": 0.02, "weight_kept_percent": 97, "on_the_dopant_percent": 2.2}, "free_holes": {"with_the_dopant": {"fermi_level_below_the_valence_edge_eV": 0.084, "fermi_level_below_the_conduction_edge_eV": 2.315, "optical_mass_in_electron_masses": 0.723, "unscreened_plasma_energy_eV": 0.81}, "undoped_in_a_uniform_background": {"gap_change_eV": 0.006, "absorption_edge's_rise_eV": 0.171, "optical_mass_in_electron_masses": 0.693, "unscreened_plasma_energy_eV": 0.827}, "undoped_with_rigid_bands": {"absorption_edge's_rise_eV": 0.165, "optical_mass_in_electron_masses": 0.691, "unscreened_plasma_energy_eV": 0.828, "states_at_the_fermi_level_per_eV_cm3": 5.8e+21}}, "band_at_the_fermi_surface": {"slope_over_the_undoped_band's": 0.96, "at_each_pair_of_k_points": [0.95, 0.95, 0.96, 0.96], "with_only_the_seven_nearest_put_down_to_the_array": 0.95, "with_the_array's_own_slowing": 0.95, "weight_kept_percent": 96, "on_the_dopant_percent": 2.4, "mostly_in_its_shell": "p", "on_the_replaced_atom_when_undoped_percent": 1.2}, "scattering_potential_for_holes_eV_ang3": 17.0}, "no_result": {"HSE06": "It wasn't run in this cell."}}, "run_times": ["PBEsol relaxation of a doped cell in VASP, 6 runs (64 atoms): 606 to 1,410 s each on 8 vCPUs (AMD EPYC, Intel Xeon).", "r²SCAN relaxation of a doped cell in VASP, 3 runs (64 to 128 atoms): 1,785 to 11,350 s each on 32 vCPUs (AMD EPYC).", "r²SCAN bands of the doped cell in VASP (128 atoms): 3,370 s on 32 vCPUs (AMD EPYC).", "r²SCAN bands of the undoped cell in VASP (128 atoms): 2,644 s on 32 vCPUs (Intel Xeon).", "r²SCAN bands of the undoped cell with carriers in a uniform background in VASP (128 atoms): 3,876 s on 32 vCPUs (AMD EPYC).", "TASK bands of the doped cell in VASP (128 atoms): 4,604 s on 32 vCPUs (Intel Xeon).", "TASK bands of the undoped cell in VASP (128 atoms): 9,332 s on 32 vCPUs (AMD EPYC).", "TASK bands of the undoped cell with carriers in a uniform background in VASP (128 atoms): 6,078 s on 32 vCPUs (AMD EPYC).", "LAK bands of the doped cell in VASP (128 atoms): 3,262 s on 32 vCPUs (AMD EPYC).", "LAK bands of the undoped cell in VASP (128 atoms): 3,837 s on 32 vCPUs (Intel Xeon).", "LAK bands of the undoped cell with carriers in a uniform background in VASP (128 atoms): 3,460 s on 32 vCPUs (AMD EPYC).", "r²SCAN stress of the doped cell in VASP (128 atoms): 5,449 s on 32 vCPUs (AMD EPYC).", "r²SCAN stress of the undoped cell in VASP (128 atoms): 3,725 s on 32 vCPUs (AMD EPYC)."]}